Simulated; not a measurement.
{"formula": "Mn2Pd3Pt7", "space_group": "Fmmm", "property": "Bader charges", "method": {"name": "r²SCAN, with Bader's analysis of the density", "program": "our DFT code", "known_error": "In our tests on over 100 crystals, our DFT code's and VASP's mean charges of an element differed by 0.01 e in the median, and by about 0.3 e at most, in perchlorates, where our DFT code's match a calculation with all the electrons."}, "notes": ["Sites are numbered by element in the order of the structure's list, and are given only where an element's atoms differ by 0.05 e or more.", "A Bader charge is not an oxidation state: in a salt it's usually smaller, and in an alloy it also counts how the atoms share the space.", "Our own script averages the atoms' charges, and gives any maximum of the density on a bond between two like atoms of a non-metal or metalloid to those atoms.", "Electrons between the atoms, as in an electride, count as an atom's unless the density has a maximum there.", "The values leave out spin–orbit coupling.", "The remaining notes are on the crystal's structure and ground state.", "r²SCAN can give a metal moments that are too large, or that the real one lacks, and can choose the wrong order."], "values": {"mean_charges_e": {"Mn": 1.09, "Pd": -0.01, "Pt": -0.31}, "charges_of_unlike_sites_e": {"Pd1": 0.04, "Pd2": -0.03, "Pt1": -0.07, "Pt2": -0.48, "Pt3": -0.28}, "mean_basin_volumes_Å3": {"Mn": 10.0, "Pd": 14.4, "Pt": 16.8}}, "structure": {"cell": {"a": 5.519, "b": 7.861, "c": 16.621}, "sites": [["Mn", "8i", 0, 0, 0.1677], ["Pd", "4a", 0, 0, 0], ["Pd", "8i", 0, 0, 0.3334], ["Pt", "4b", 0, 0, 0.5], ["Pt", "8f", 0.25, 0.25, 0.25], ["Pt", "16j", 0.25, 0.25, 0.0845]], "relaxed_in": "r²SCAN", "starting_structure": "a calculated one from the Alexandria database"}, "ground_state": {"method": "r²SCAN", "program": "our DFT code", "energy_above_hull_meV_per_atom": 36, "magnetic_order": "antiferromagnetic"}, "run_times": {"this_property": ["Our DFT code, r²SCAN single point with Bader charges (24 atoms, 400 k-points, spin-polarised): 7.2 min on 16 vCPUs (Intel Xeon)."]}}